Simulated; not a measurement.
{"formula": "CaLaFeTiO6", "space_group": "Pc", "property": "refractive index and optical absorption", "method": {"name": "r²SCAN+U by independent particles, moved to HSE06's gap, without excitons, local fields, phonons or spin–orbit coupling", "program": "dft", "known_error": "We have no test on magnets, and in our tests on 54 other crystals with direct gaps over 1.2 eV, it missed the refractive index measured below the gap by 3% on average."}, "notes": ["In a magnet one shift for all transitions is crude, and those within an ion's own shell, which colour many such crystals, are missing. r²SCAN+U misplaces the f levels of La, so the transitions from or to them are unreliable.", "The onsets share the error of HSE06's gap. In our tests on 44 magnetic insulators of 3d metals, HSE06 missed the measured gap, mostly an edge of absorption, by 0.7 eV on average, and was usually too wide.", "The remaining notes are on the crystal's structure and ground state.", "In our tests on oxides, the gap in r²SCAN with a U missed measured ones by 0.5 eV on average, and was about as often too wide as too narrow.", "r²SCAN+U can choose the wrong magnetic order, or give one to a crystal that really has none."], "values": {"refractive_index_at_long_wavelengths": 2.21, "electronic_permittivity": 4.9, "refractive_index_at_589_nm": 2.3, "refractive_index_at_589_nm_by_polarisation": {"at 45° from c": 2.29, "along b": 2.3, "at 10° from a": 2.31}, "birefringence_at_long_wavelengths": 0.012, "birefringence_at_589_nm": 0.012, "abbe_number": 19, "onset_of_direct_absorption_at_1_per_μm_eV": 3.61, "onset_above_band_gap_eV": 0.14, "onset_of_direct_absorption_at_10_per_μm_eV": 4.08, "direct_absorption_at_589_nm_per_μm": 0, "efficiency_of_an_ideal_solar_cell_0.5_μm_thick_by_direct_absorption_percent": 0.9}, "structure": {"cell": {"a": 5.474, "b": 5.533, "c": 9.497, "beta": 125.18}, "sites": [["Ca", "2a", 0, 0.2071, 0], ["La", "2a", 0.4849, 0.2808, 0.5007], ["Fe", "2a", 0.7397, 0.2508, 0.2497], ["Ti", "2a", 0.2419, 0.2497, 0.7516], ["O", "2a", 0.0672, 0.0318, 0.2889], ["O", "2a", 0.4032, 0.4649, 0.2071], ["O", "2a", 0.4827, 0.0372, 0.7122], ["O", "2a", 0.5682, 0.2658, 0.9963], ["O", "2a", 0.9227, 0.2293, 0.5038], ["O", "2a", 0.9966, 0.456, 0.7921]], "relaxed_in": "r²SCAN+U (U = 2.5 eV on Fe and 1.4 eV on Ti)", "starting_structure": "a calculated one from the Materials Project"}, "ground_state": {"method": "r²SCAN+U", "program": "dft", "energy_above_hull_meV_per_atom": 13, "magnetic_order": "antiferromagnetic"}, "notes_on_the_results": {"notes": ["Every transition is moved up by 0.95 eV, which makes the least direct gap 3.53 eV, as in HSE06. The band gap in HSE06 is 3.47 eV, and without phonons nothing is absorbed between the two.", "The transition across r²SCAN+U's least direct gap is weak: its Kane energy 2|p|²/m is 0.06 eV, as a mean over polarisations. The first transition at that point whose mean Kane energy is 1 eV or more lies 1.02 eV higher.", "Some polarisation reaches 1 per μm at 3.59 eV, and at 3.72 eV all of them do, a spread of 0.13 eV. The first polarisation lies along b and the last nearly perpendicular to the bc plane, 90° apart.", "Up to 11 eV, the mean ε₂, smoothed, has peaks of 5.7 at 4.7 eV, 5.3 at 5.8 eV, 4.4 at 7.4 eV and 5.3 at 10.4 eV."]}, "run_times": {"this_property": ["HSE06 single point with band energies (40 atoms, 16 k-points, bands at 2 k-points, spin-polarised): 1.9 min on 32 vCPUs (AMD EPYC).", "r²SCAN+U single point with independent-particle optics, 2 runs (40 atoms, 96 k-points, spin-polarised): 5.1 min (1 k-point for the optics, 167 empty bands) and 1.9 h (215 empty bands) on 16 vCPUs (AMD EPYC).", "Together these used 32 vCPU-hours."]}}